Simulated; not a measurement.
{"step": "Ir(CH2CH)(C2H4)(acac)* → Ir(C2H4)(acac)* + CH2CH*", "abbreviations": {"acac": "acetylacetonate, C5H7O2"}, "face": "Ir(100)", "about": "Part of a network of reactions for the thermal atomic layer deposition of Ir on itself. The slab was cut from the crystal at rev-vdW-DF2's lattice (a = 3.859 Å), and is 7.7 Å thick, with its lowest 60% of atoms held. In rev-vdW-DF2 its surface energy is 22% above that of the lowest face that was tried, (111). In rev-vdW-DF2's tests of this slab with Cl, CO and an adatom, a finer k-mesh than the energies' moved an energy of adsorption by up to 0.009 eV (0.5%), a wider cell (where the site was the same) by 0.02 eV (0.9%), and more held layers by 0.06 eV (3.3%), where the percentages are of those energies' mean size. This face is as it was cut. A real clean Ir(100) takes on a denser, nearly hexagonal top layer, which many adsorbates undo, and which wasn't calculated.", "method": "Plane-wave PAW DFT in our DFT code. rev-vdW-DF2 made the structures and vibrations, from starts that learned potentials proposed, and r²SCAN+rVV10, optB88-vdW and RPBE are single points on those structures. optB88-vdW is close kin to rev-vdW-DF2, so their agreement shows little, and RPBE has no dispersion, so it binds large fragments too weakly. A star marks what is adsorbed. Each fragment is alone in its cell on a clean face, where a film that grows is crowded and rough. Energies are electronic, with no zero-point energy unless they say so. The slab is Ir125, with its lowest 75 atoms held, in a cell of 1.86 nm² by 25 Å, with a dipole correction. Its k-mesh is 2×2 shifted for structures and 3×3 shifted for energies, which are extrapolated from a Gaussian smearing of 0.2 eV. Each energy had a search for lower electronic states. rev-vdW-DF2's also tested for a magnet, and the other methods have spin only where it found one. Wavenumbers are with the slab held still, so by the reduced mass the stretch of a bond to one of its atoms is too low, by up to about half where that atom is much the lighter. Reactants and products are each at their lowest found, and apart, from runs that aren't among those timed here. Atoms count as bonded within 1.22 times the sum of their covalent radii plus 0.1 Å, and hollows of different stacking aren't told apart.", "search": "The learned potential PET-MAD began 32 scans, and refined the lowest, which it also tried at 24 other places. Another learned potential climbed from 32 copies of the lowest tops. DFT tried 3 of the lowest paths, and a lower one may exist. Moves between sites and conformers are taken to be faster than the step. One calculator jumped between all these structures, which is the likely cause of any warning on its trajectory's energy.", "known_errors": ["Against 15 barriers of small molecules on Ru, Rh, Ir and NiAl, derived from measurements (three are those of functionals that match molecular beams, one of them RPBE), the mean absolute error was 0.41 eV (46% of the mean size) in rev-vdW-DF2, 0.50 (55%) in r²SCAN+rVV10, 0.35 (39%) in optB88-vdW and 0.16 (18%) in RPBE. On average rev-vdW-DF2 put the 7 from the gas 0.56 eV (77%) too low, the 5 splittings on the surface 0.29 eV (31%) too low and the 3 recombinations 0.28 eV (22%) too high. In rev-vdW-DF2, 29 differences between them of over 0.2 eV (0.87 on average) were 58% off, and 86% had the right sign. So rev-vdW-DF2 missed our pass mark (0.2 eV and 25%, with differences under 50% off and 85% right in sign). RPBE met it. Trends between faces are barely tested. No measured case had a halogen, a precursor or a large ligand, or was on Mo or a silicide.", "In all 26 whole reactions that were checked against tabulated enthalpies (of metal halides, carbonyls and RuO₄), all four methods put the way from the gaseous precursor to the film too far uphill, by a mean 1.6 to 1.9 eV a molecule (47% to 57% of the mean size). Their spread doesn't show this error, and how it's shared among the steps is unknown.", "A random 162 steps were searched again on PET-MAD alone, about three times as hard and from another seed. In rev-vdW-DF2 its top was over 0.1 eV lower (about 14% of a typical barrier) in 24, and that much higher in 11. Only 10 of the lower ones were converged saddles that lead to the products, and those were at most 0.5 eV lower.", "As a test of the program alone, VASP made r²SCAN+rVV10 single points on the same structures for 1099 steps of smaller fragments without spin. Its barriers differed from our DFT code's by a mean 0.004 eV (0.6% of their mean size), and by at most 0.03."], "outcome": "The top is a saddle that was converged on DFT's forces, with a negative curvature along its mode. DFT relaxations from its two sides gave the structures before and after it. Those could stop at 0.05 eV/Å, so either may be a shelf and no true minimum.", "top_above_the_reactants_eV": {"rev-vdW-DF2": 0.84, "r²SCAN+rVV10": 0.87, "optB88-vdW": 0.83, "RPBE": 0.85, "range": "0.04 eV, 5% of their mean size (0.04 eV without RPBE)"}, "reaction_energy_eV": {"rev-vdW-DF2": -0.39, "r²SCAN+rVV10": -0.49, "optB88-vdW": -0.28, "RPBE": -0.39, "range": "0.21 eV, 54% of their mean size (0.21 eV without RPBE)", "signs": "agree"}, "rates": {"about": "By transition-state theory, at kT/h over the highest in free energy of the top and the two sides, with no tunnelling, diffusion or count of equivalent paths. Where two fragments meet, a constant is per site, and is to be multiplied by both coverages. The adsorbate's atoms vibrate harmonically on a rigid slab, with imaginary modes and those under 50 cm⁻¹ raised to that, which understates the entropy of what is loosely bound.", "°C": [200, 300, 400], "forward": {"rev-vdW-DF2_zero_point_change_to_the_top_eV": -0.06, "rev-vdW-DF2_prefactor_over_the_top_at_300_°C_per_s": "2.9e+13", "log10_rate_constant_per_s": {"rev-vdW-DF2": [5.1, 6.6, 7.7], "r²SCAN+rVV10": [4.8, 6.3, 7.4], "optB88-vdW": [5.2, 6.7, 7.7], "RPBE": [5.0, 6.5, 7.6], "range": [0.4, 0.4, 0.3], "range_without_RPBE": [0.4, 0.4, 0.3]}}, "backward": {"rev-vdW-DF2_zero_point_change_to_the_top_eV": 0.06, "rev-vdW-DF2_prefactor_over_the_top_at_300_°C_per_s": "3.0e+13", "log10_rate_constant_per_s": {"rev-vdW-DF2": [-0.3, 2.1, 3.8], "r²SCAN+rVV10": [-1.7, 1.0, 2.9], "optB88-vdW": [1.0, 3.2, 4.8], "RPBE": [-0.4, 2.1, 3.8], "range": [2.7, 2.2, 1.9], "range_without_RPBE": [2.7, 2.2, 1.9]}}}, "in_rev-vdW-DF2": {"apart": {"Ir(CH2CH)(C2H4)(acac)*": "Ir to 4 Ir; C to 1 Ir (×4); O to 1 Ir (×2); C to 2 Ir", "Ir(C2H4)(acac)*": "Ir to 4 Ir; C to 1 Ir (×2); O to 1 Ir (×2); C to 2 Ir", "CH2CH*": "C to 2 Ir (×2); H to 1 Ir"}, "along_the_path": {"before": {"eV_against_the_top_on_the_structures_mesh": -0.65, "parting_Ir1–C22_Å": 2.05, "bonded": "Ir to 4 Ir; C to 1 Ir (×4); O to 1 Ir"}, "top": {"eV_against_the_top_on_the_structures_mesh": 0.0, "parting_Ir1–C22_Å": 2.55, "bonded": "Ir to 4 Ir; C to 1 Ir (×2); O to 1 Ir; C to 2 Ir (×2); H to 1 Ir"}, "after": {"eV_against_the_top_on_the_structures_mesh": -0.38, "parting_Ir1–C22_Å": 3.25, "bonded": "Ir to 4 Ir; C to 1 Ir (×2); O to 1 Ir; C to 2 Ir (×2); H to 1 Ir"}}, "at_the_top": {"bonds_to_the_slab_Å": {"Ir1–Ir(s)": [2.61, 2.64, 2.69, 2.78], "C14–Ir(s)": [2.22], "C16–Ir(s)": [2.16], "O21–Ir(s)": [2.06], "C22–Ir(s)": [2.01, 2.42], "C24–Ir(s)": [2.16, 2.44], "H25–Ir(s)": [1.91]}, "own_bonds_Å": {"Ir1–C2": 2.22, "Ir1–C5": 2.15, "C2–C5": 1.41, "C8–C12": 1.51, "Ir1–O13": 2.25, "C12–O13": 1.26, "C12–C14": 1.46, "C14–C16": 1.51, "C16–C17": 1.52, "C16–O21": 1.41, "C22–C24": 1.45, "C24–H25": 1.17}, "bader_charge_e": -0.44, "bader_charges_e": {"Ir1": 0.47, "C2": -0.08, "C5": -0.11, "C8": 0.01, "C12": 0.82, "O13": -1.09, "C14": -0.12, "C16": 0.4, "C17": 0.03, "O21": -0.92, "C22": -0.21, "C24": -0.19}, "work_function_eV": {"clean": 5.81, "with_it": 4.77}, "d_band_centre_of_the_bonded_atoms_when_clean_eV": -2.03, "largest_move_of_a_slab_atom_Å": 0.11, "wavenumbers_cm-1": "244i 59 72 76 83 93 123 126 134 139 143 161 172 190 197 234 254 295 328 353 357 383 418 458 462 517 552 559 599 655 680 684 760 799 819 838 898 916 927 935 937 957 980 996 1006 1049 1050 1080 1123 1164 1170 1179 1206 1334 1336 1341 1359 1399 1409 1414 1419 1423 1476 1478 2171 2903 2938 2988 2990 2996 3008 3011 3023 3023 3025 3046 3087 3112", "structure_Å": "Ir1 0.00 0.00 1.89; C2 0.83 -1.65 3.12; H3 1.89 -1.79 2.94; H4 0.22 -2.54 3.00; C5 0.39 -0.57 3.92; H6 -0.57 -0.63 4.45; H7 1.11 0.13 4.34; C8 -2.48 3.46 3.49; H9 -2.64 4.48 3.10; H10 -2.24 3.52 4.57; H11 -3.40 2.87 3.38; C12 -1.32 2.78 2.80; O13 -1.27 1.52 2.94; C14 -0.35 3.62 2.11; H15 -0.44 4.66 2.47; C16 1.11 3.25 2.03; C17 1.98 3.94 3.07; H18 3.04 3.71 2.90; H19 1.84 5.03 3.04; H20 1.70 3.58 4.08; O21 1.43 1.87 2.03; C22 -2.26 -1.18 1.78; H23 -2.21 -1.95 2.56; C24 -3.44 -0.34 1.81; H25 -3.20 0.81 1.74; H26 -4.15 -0.46 2.64; Ir(s) -1.19 1.24 -0.09; Ir(s) -1.20 -1.52 0.10; Ir(s) 1.55 1.24 0.08; Ir(s) 1.49 -1.49 0.08; Ir(s) -1.19 3.93 0.08; Ir(s) 1.53 3.96 0.04; Ir(s) -3.97 -1.54 0.10; Ir(s) -3.94 1.27 0.04"}}, "notes": ["Whatever has over nine atoms other than H is in a wider cell than the rest. Each energy is taken against its own cell's clean slab."], "run_times": ["a search for a fragment's poses with the learned potential PET-MAD (151 atoms): 1,690 s on 16 vCPUs (AMD EPYC).", "a search for a step's saddles with the learned potential PET-MAD (151 atoms): 1,433 s on 16 vCPUs (Intel Xeon).", "rev-vdW-DF2 search for a saddle and its ends in our DFT code, with the learned potential PET-MAD choosing the steps, 2 runs (151 atoms): 2,438 to 2,553 s each on 16 vCPUs (Intel Xeon).", "rev-vdW-DF2 relaxation of a slab in our DFT code (125 atoms): 186 s on 16 vCPUs (Intel Xeon).", "a run of our DFT code that needed more memory, 2 runs (125 to 151 atoms): 280 to 450 s each on 16 vCPUs (AMD EPYC, Intel Xeon).", "rev-vdW-DF2 single point on a slab in our DFT code, with a search for lower electronic states, 2 runs (125 to 151 atoms): 405 to 863 s each on 32 vCPUs (AMD EPYC, Intel Xeon).", "r²SCAN+rVV10 single point on a slab in our DFT code, with a search for lower electronic states, 2 runs (125 to 151 atoms): 405 to 657 s each on 16 vCPUs (AMD EPYC).", "optB88-vdW single point on a slab in our DFT code, with a search for lower electronic states, 2 runs (125 to 151 atoms): 155 to 189 s each on 16 vCPUs (AMD EPYC).", "RPBE single point on a slab in our DFT code, with a search for lower electronic states, 2 runs (125 to 151 atoms): 176 to 231 s each on 16 vCPUs (AMD EPYC, Intel Xeon).", "rev-vdW-DF2 single point on a slab in our DFT code, with a search for lower electronic states (125 atoms): 291 s on 16 vCPUs (Intel Xeon).", "searches for saddles and their ends with a learned potential, and not DFT (151 atoms): 32 s on one shared H100.", "rev-vdW-DF2 force constants of an adsorbate by finite differences in our DFT code, 5 runs (151 atoms): 1,376 to 5,664 s each on 16 vCPUs (AMD EPYC, Intel Xeon)."]}